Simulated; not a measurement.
{"reaction": "Ru(allyl)2(CO)2 + NH3 → Ru(allyl)(NH2)(CO)2 + propene", "what": "Exchange of allyl in bis(allyl)dicarbonylruthenium with NH3, in the gas", "ligands": {"allyl": "allyl", "CO": "carbonyl", "NH2": "amido"}, "about": "Each species is calculated as one uncharged molecule in vacuum, in its lowest form found, whatever its form in a real solid, liquid or vapour. Molecules are chosen to fill series, and some have never been made.", "series": ["Exchange of X in Ru(CO)2X2 with NH3, in the gas"], "method": {"program": "The DFT code, in Gaussian basis sets, with all electrons and scalar relativity (X2C).", "structures": "Shapes, conformers and spins were searched with the learned potential OrbMol-v2. The lowest few of each spin were then relaxed in PBE0-D3(BJ), which also gave the harmonic vibrations. That used x2c-TZVPPall on C and H, and the energies' basis on other atoms.", "energies": "Single points on those structures, each with a search for lower electronic states, in x2c-TZVPPall (quadruple zeta from K on) with added diffuse functions, and with no counterpoise correction. Open shells are unrestricted, and so is a singlet where that lowers it. Each species has the spin that is lowest in ωB97M-V, which is the main method. ωB97M(2) is a double hybrid. Its second-order term can fail badly for a partly filled d shell, above all in the first row.", "CCSD(T)": "On restricted Hartree–Fock orbitals, in x2c-TZVPPall, plus MP2's change on going to x2c-QZVPPall with added diffuse functions. Hf to Hg instead have cc-pwCVTZ-PP and cc-pwCVQZ-PP, with core potentials. The valence is correlated, with any shells just under it, and the rest is frozen. It isn't extrapolated to a complete basis.", "thermal_terms": "An ideal gas at 1 bar, of rigid rotors with PBE0-D3(BJ)'s unscaled harmonic vibrations. The entropy of modes under about 100 cm⁻¹ is damped by Grimme's formula. Only one conformer counts, so entropies and free energies of floppy molecules are rough. All the methods share these terms, and the spin–orbit shift.", "charges_and_bond_orders": "Intrinsic charges and spin populations come from the DFT code's own form of intrinsic atomic orbitals, and bond orders are Wiberg–Mayer indices in similar orbitals.", "spin_orbit_coupling": "Its shift is that of self-consistent two-component PBE0, in a triple-zeta basis with spin–orbit core potentials on heavy atoms. A light degenerate radical has its first-order lowering instead, and a free F, Cl or Br atom has its hydride's shift plus that lowering (an atom's from the DFT code's built-in PBE atom)."}, "check_against_measurements": "This reaction counts as unchecked, as the check had too few cases like it. On 30 measured exchange enthalpies (nearly all the mean, per ligand, of replacing all of a centre's halides, methyls or hydrides with HF or water), ωB97M-V is off by a mean of 5 kJ/mol (11%), and passes the marks that were set beforehand.", "check_of_the_search": "Of 139 random reactions that were searched again, with 2.5 times the effort and other random starts, 0 of 263 species and 2 of 32 saddles came out over 4 kJ/mol lower. The largest fall in a barrier was 41 kJ/mol (13%). The reaction enthalpies moved by a mean of 0.1 kJ/mol (0.04%). That leaves out 1 whose repeat hadn't ended.", "products_less_reactants": {"enthalpy_at_298_K_kJ_per_mol": {"ωB97M-V": 91.1, "PBE0-D3(BJ)": 86.9, "r²SCAN-D4": 73.2, "ωB97M(2)": 98.0, "CCSD(T)": 89.2}, "agreement": "The 5 values agree on its sign. They span 25 kJ/mol, or 27% of ωB97M-V's.", "its_parts_kJ_per_mol": {"ωB97M-V electronic energy": 92.8, "spin–orbit shift": -0.1, "PBE0-D3(BJ) zero-point energy": -0.4, "heating to 298 K": -1.3}, "PBE0-D3(BJ)_entropy_at_298_K_J_per_mol_K": 48, "ωB97M-V_Gibbs_energy_at_1_bar_kJ_per_mol": {"298 K": 77, "500 K": 67, "700 K": 58}, "D3(BJ)_dispersion's_part_of_PBE0's_value_kJ_per_mol": 12.0}, "barrier": {"path": "One step, in the reactant's spin, in which one molecule of the co-reactant binds to the centre, and passes a hydrogen to the leaving ligand's donor atom. No other mechanism was searched, and one may be faster. Any complex of the two reactants isn't calculated here. Where a Lewis acid meets a base such as NH3 or H2O, the barrier from their complex can be higher by 100 kJ/mol or more.", "search": "It's the lowest found in 24 tries with the learned potential OrbMol-v2, refined in PBE0-D3(BJ). It was followed downhill to both sides in PBE0-D3(BJ) too.", "check_against_measurements": "This kind of step is unchecked, as the check had no such case. A check on 9 measured activation energies (of β-hydride elimination from alkyls of B, Al and Ga, and of the decay of SiH4, Si2H6 and GeH4) missed its marks, as only 5 gave a saddle in PBE0. With ωB97M-V added for such saddles, 9 of the same cases give one, and ωB97M-V is off by a mean of 10 kJ/mol (6.3%), and most on Si2H6, whose saddle lies under its products. Its changes between like molecules are 83% off, and too few are clear for a verdict.", "notes": ["In enthalpy the saddle lies below the separate products, so parting those takes more than this barrier."], "from_the_separate_reactants_to_the_saddle_without_tunnelling": {"enthalpy_at_298_K_kJ_per_mol": {"ωB97M-V": 77.9, "PBE0-D3(BJ)": 59.5, "r²SCAN-D4": 45.2, "ωB97M(2)": 77.5, "CCSD(T)": 76.8}, "agreement": "The 5 values agree on its sign. They span 33 kJ/mol, or 42% of ωB97M-V's.", "its_parts_kJ_per_mol": {"ωB97M-V electronic energy": 86.2, "spin–orbit shift": 0.0, "PBE0-D3(BJ) zero-point energy": -3.1, "heating to 298 K": -5.2}, "PBE0-D3(BJ)_entropy_at_298_K_J_per_mol_K": -155, "ωB97M-V_Gibbs_energy_at_1_bar_kJ_per_mol": {"298 K": 124, "500 K": 156, "700 K": 188}, "D3(BJ)_dispersion's_part_of_PBE0's_value_kJ_per_mol": -12.8}, "saddle_in_PBE0-D3(BJ)": {"imaginary_wavenumber_cm⁻¹": 1020, "breaking": [{"bond": "N–H", "length_Å": 1.435, "order": 0.35}, {"bond": "Ru–C", "length_Å": 3.466, "order": 0.04}], "forming": [{"bond": "C–H", "length_Å": 1.283, "order": 0.53}, {"bond": "Ru–N", "length_Å": 2.109, "order": 0.46}], "moving_hydrogen's_intrinsic_charge_e": 0.24, "centre's_intrinsic_charge_e": 0.7, "atoms_Å": "Ru 0.000 0.000 0.000; C -0.208 -1.278 1.868; C 0.824 -1.741 1.042; C 0.622 -2.082 -0.313; H -1.221 -1.643 1.760; H 0.051 -0.911 2.853; H 1.845 -1.610 1.385; H 1.496 -2.292 -0.917; H -0.276 -2.602 -0.620; C -2.999 1.029 1.400; C -1.677 1.521 1.563; C -0.922 2.086 0.542; H -3.636 1.619 0.742; H -3.506 0.700 2.301; H -1.177 1.367 2.514; H -1.446 2.432 -0.343; H -0.052 2.672 0.807; C 1.633 0.799 0.431; O 2.621 1.319 0.682; C 0.171 0.554 -1.785; O 0.296 0.834 -2.885; N -1.962 -0.682 -0.365; H -2.707 0.062 0.609; H -2.325 -0.488 -1.292; H -2.118 -1.675 -0.223"}}, "rates": {"method": "Transition-state theory for this one path, with no tunnelling or recrossing, for a free precursor molecule in 100 Pa of the co-reactant. It's capped where the step or its reverse would outrun the collisions of hard spheres 5 Å across. Where the two bind by over about 90 kJ/mol, most of the precursor can be held as their complex, and reacts more slowly than this. It's the forward rate alone, in the high-pressure limit, so a small molecule at a reactor's pressure can be far slower, and a surface far faster. The rates aren't checked against measurements, and an error of 10 kJ/mol changes one 8-fold at 300 °C. The methods share their entropies, whose error can be tenfold too, and isn't in the spread.", "200 °C": {"log10_of_the_rate_per_s": {"ωB97M-V": -6.8, "PBE0-D3(BJ)": -4.8, "r²SCAN-D4": -3.2, "ωB97M(2)": -6.7, "CCSD(T)": -6.7}, "spread_across_methods_in_powers_of_ten": 3.6, "in_ωB97M-V": {"set_by": "the saddle", "ΔH_kJ_per_mol": 78, "log10_of_the_prefactor_of_exp(−ΔH/RT)_per_s": 1.8}}, "300 °C": {"log10_of_the_rate_per_s": {"ωB97M-V": -5.2, "PBE0-D3(BJ)": -3.5, "r²SCAN-D4": -2.2, "ωB97M(2)": -5.2, "CCSD(T)": -5.1}, "spread_across_methods_in_powers_of_ten": 3.0, "in_ωB97M-V": {"set_by": "the saddle", "ΔH_kJ_per_mol": 79, "log10_of_the_prefactor_of_exp(−ΔH/RT)_per_s": 2.0}}, "400 °C": {"log10_of_the_rate_per_s": {"ωB97M-V": -4.1, "PBE0-D3(BJ)": -2.7, "r²SCAN-D4": -1.6, "ωB97M(2)": -4.1, "CCSD(T)": -4.0}, "spread_across_methods_in_powers_of_ten": 2.5, "in_ωB97M-V": {"set_by": "the saddle", "ΔH_kJ_per_mol": 80, "log10_of_the_prefactor_of_exp(−ΔH/RT)_per_s": 2.1}}}, "species": [{"species": "Ru(allyl)2(CO)2", "name": "bis(allyl)dicarbonylruthenium", "formula": "C8H10O2Ru", "spin": "singlet", "spins_tried": ["singlet", "triplet", "quintet"], "starts_relaxed": {"by the learned potential": 46, "by DFT, until clearly higher": 8}, "in_PBE0-D3(BJ)": {"bonds_to_the_centre": [{"ligand": "allyl", "count": 2, "binds": "by 3 of its 3 possible donor atoms", "distances_Å": {"Ru–C": [2.17, 2.24, 2.265]}, "sum_of_those_bonds'_orders": 1.1, "ligand's_intrinsic_charge_e": -0.26}, {"ligand": "CO", "count": 2, "distances_Å": {"Ru–C": 1.885}, "bond_order": 0.95, "relaxed_force_constant_N_per_m": 292, "ligand's_intrinsic_charge_e": -0.08}], "angles_degrees": {"C–Ru–C": [95], "C–Ru–allyl": [94, 128], "allyl–Ru–allyl": [118]}, "centre's_charge_e": {"intrinsic": 0.67, "Bader": 0.76}, "dipole_moment_D": 2.26, "highest_filled_level_eV": -6.83, "orbital_gap_eV": 6.25, "zero_point_energy_kJ_per_mol": 421.6, "entropy_at_298_K_J_per_mol_K": 446, "strongest_harmonic_infrared_bands_[cm⁻¹,km/mol]": [[524, 60], [603, 65], [626, 56], [2075, 881], [2122, 791]], "atoms_Å": "Ru 0.000 0.000 0.000; C 0.137 -2.195 -0.428; C -0.136 -1.956 0.930; C 0.762 -1.233 1.740; H 1.150 -2.392 -0.753; H -0.638 -2.640 -1.038; H -1.139 -2.141 1.296; H 0.460 -0.986 2.751; H 1.829 -1.353 1.604; C -2.095 0.435 0.741; C -1.125 1.203 1.413; C -0.296 2.101 0.720; H -2.644 0.864 -0.087; H -2.637 -0.317 1.301; H -0.866 0.943 2.433; H -0.687 2.670 -0.114; H 0.518 2.571 1.257; C 1.815 0.224 -0.456; O 2.910 0.414 -0.720; C -0.652 0.472 -1.705; O -1.040 0.705 -2.753"}}, {"species": "NH3", "name": "ammonia", "formula": "H3N", "smiles": "N", "spin": "singlet"}, {"species": "Ru(allyl)(NH2)(CO)2", "name": "(allyl)(amido)dicarbonylruthenium", "formula": "C5H7NO2Ru", "spin": "singlet", "spins_tried": ["singlet", "triplet", "quintet"], "starts_relaxed": {"by the learned potential": 46, "by DFT, until clearly higher": 9}, "in_PBE0-D3(BJ)": {"bonds_to_the_centre": [{"ligand": "allyl", "count": 1, "binds": "by 3 of its 3 possible donor atoms", "distances_Å": {"Ru–C": [2.16, 2.189, 2.259]}, "sum_of_those_bonds'_orders": 1.21, "ligand's_intrinsic_charge_e": -0.22}, {"ligand": "NH2", "count": 1, "distances_Å": {"Ru–N": 1.949}, "bond_order": 0.77, "relaxed_force_constant_N_per_m": 313, "ligand's_intrinsic_charge_e": -0.35}, {"ligand": "CO", "count": 1, "distances_Å": {"Ru–C": 1.845}, "bond_order": 1.12, "relaxed_force_constant_N_per_m": 261, "ligand's_intrinsic_charge_e": -0.12}, {"ligand": "CO", "count": 1, "distances_Å": {"Ru–C": 1.882}, "bond_order": 0.99, "relaxed_force_constant_N_per_m": 281, "ligand's_intrinsic_charge_e": -0.06}], "angles_degrees": {"C–Ru–C": [89], "C–Ru–N": [93, 137], "C–Ru–allyl": [94, 134], "N–Ru–allyl": [114]}, "centre's_charge_e": {"intrinsic": 0.74, "Bader": 0.94}, "dipole_moment_D": 2.28, "highest_filled_level_eV": -6.59, "orbital_gap_eV": 4.85, "zero_point_energy_kJ_per_mol": 302.5, "entropy_at_298_K_J_per_mol_K": 422, "strongest_harmonic_infrared_bands_[cm⁻¹,km/mol]": [[559, 66], [611, 81], [637, 35], [2053, 928], [2128, 821]], "atoms_Å": "Ru 0.000 0.000 0.000; C -0.285 0.334 2.216; C -1.473 0.562 1.518; C -2.008 -0.438 0.666; H -0.054 -0.663 2.571; H 0.192 1.153 2.736; H -1.862 1.573 1.450; H -2.868 -0.195 0.057; H -1.943 -1.480 0.967; N 1.589 -1.038 0.441; H 2.058 -1.023 1.335; H 2.123 -1.602 -0.203; C -0.386 1.669 -0.687; O -0.506 2.725 -1.119; C -0.096 -0.701 -1.744; O -0.233 -1.139 -2.789"}}, {"species": "propene", "name": "propene", "formula": "C3H6", "smiles": "C=CC", "spin": "singlet"}], "run_times": ["search over shapes, conformers and spins, with the learned potential OrbMol-v2, 4 runs (4 to 21 atoms): 11 to 339 s each on 4 vCPUs (AMD EPYC).", "PBE0-D3(BJ) relaxations and vibrations, in the DFT code, 2 runs (16 to 21 atoms): 683 to 700 s each on 8 vCPUs (AMD EPYC).", "single points in four functionals, with PBE0's charges and bond orders, in the DFT code, 2 runs (16 to 21 atoms): 167 to 216 s each on 8 vCPUs (AMD EPYC).", "PBE0-D3(BJ) relaxations and vibrations, in the DFT code, 2 runs (4 to 9 atoms): 7 to 12 s each on 4 vCPUs (AMD EPYC).", "single points in four functionals, with PBE0's charges and bond orders, in the DFT code, 2 runs (4 to 9 atoms): 15 to 27 s each on 4 vCPUs (AMD EPYC).", "PBE0 single points without and with spin–orbit coupling, in the DFT code, 3 runs (16 to 25 atoms): 12 to 28 s each on 8 vCPUs (AMD EPYC).", "CCSD(T) in a triple-zeta basis, and MP2 in a quadruple-zeta one, in the DFT code, 2 runs (21 to 25 atoms): 26 to 54 s each on one H200.", "PBE0 single points without and with spin–orbit coupling, in the DFT code, 2 runs (4 to 9 atoms): 3 to 4 s each on 4 vCPUs (AMD EPYC).", "CCSD(T) in a triple-zeta basis, and MP2 in a quadruple-zeta one, in the DFT code (4 atoms): 3 s on 4 vCPUs (AMD EPYC).", "CCSD(T) in a triple-zeta basis, and MP2 in a quadruple-zeta one, in the DFT code (16 atoms): 431 s on 16 vCPUs (AMD EPYC).", "CCSD(T) in a triple-zeta basis, and MP2 in a quadruple-zeta one, in the DFT code (9 atoms): 7 s on 8 vCPUs (AMD EPYC).", "search for the saddle point, with the learned potential OrbMol-v2 (25 atoms): 1,020 s on 4 vCPUs (AMD EPYC).", "PBE0-D3(BJ) saddle search and vibrations, in the DFT code (25 atoms): 571 s on 16 vCPUs (AMD EPYC).", "single points in four functionals, with PBE0's charges and bond orders, in the DFT code (25 atoms): 203 s on 16 vCPUs (AMD EPYC)."]}